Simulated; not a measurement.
{"property": "adsorption energy", "adsorbate": "WF6", "adsorbate_name": "tungsten hexafluoride", "adsorbate_formula": "F6W", "surface": "bare α-Al₂O₃(0001)", "series": ["Adsorption of compounds of W on bare α-Al₂O₃(0001), changing the ligands", "Adsorption of the compounds MF6 on bare α-Al₂O₃(0001), changing the central atom M", "Adsorption of WF6 on bare oxides, changing the oxide", "Adsorption of WF6 on bare Al₂O₃, changing its form and face", "Adsorption of WF6 on α-Al₂O₃(0001), changing how the surface is ended"], "definition": "The energy of the slab with one adsorbate, less those of the relaxed clean slab and the free adsorbate, so that a negative one means binding. It has no zero-point, thermal or spin–orbit term.", "method": "Plane-wave PAW DFT, with a dipole correction and Gaussian smearing of 0.01 eV, extrapolated to none. r²SCAN+rVV10 relaxed the slabs at a cutoff of 570 eV with the Γ point. rev-vdW-DF2, RPBE-D3, HSE06-D3 and ωB97M-V are self-consistent single points on those structures, at 510 eV (570 for ωB97M-V). D3 is the dftd3 library's, with zero damping for RPBE and Becke–Johnson damping for HSE06. The free adsorbate is in a box, at Γ. The DFT code's cutoffs are the middle of a smooth edge, and its single points have its search for lower electronic states. The slab's runs have no spin, and that with the adsorbate was tested for a magnetic state.", "slab": "The slab was cut from the bulk crystal, with 4 Al–O₃–Al layers, of which the lowest is held. Its back is bare and relaxed. Its cell has 56 Al and 84 O, and one adsorbate on one side, which is 0.73 per nm².", "search": "The learned potential PET-MAD with D3 and another learned potential proposed poses from 240 starts and 48 further moves. DFT took a few steps in 10 trials, and went on to relax 3. The search was for the whole molecule, and didn't look for its reactions, whose products may lie much lower. Starts were put in contact, so a barrier may lie between the gas and a structure here.", "known_errors": "Against 25 measured energies of small molecules on bare MgO, TiO₂ and ZnO, r²SCAN+rVV10 passed our check. It missed them by 0.12 eV on average (20% of their mean), always binding too strongly, and changes between like cases by 0.08 eV (23%). The other methods' errors in the energies were 9% in rev-vdW-DF2, 17% in RPBE-D3, 24% in HSE06-D3 and 19% in ωB97M-V. None of those adsorbates had F or W, so this case counts as unchecked. In 76 adsorptions of molecules on silicon and, less often, its oxide and nitride, mostly weak ones, the mean differences from our values corrected to CCSD(T) were 8% (0.05 eV) for r²SCAN+rVV10, 10% for rev-vdW-DF2, 12% for ωB97M-V, 15% for RPBE-D3 and 17% for HSE06-D3. In 70 random cases, two searches that were at least as thorough as this one differed by over 0.05 eV in five (by up to 1.2 eV, or about 50%), and in a sixth only one of them found a minimum with the molecule whole. So a lower structure is missed in a few per cent or more. In 25 cases, 1.3 to 2 times the area moved the energy by 0.02 eV on average (1%), and 0.19 at most. In 27 cases on nine crystalline faces, a slab half as thick again moved it by 0.01 eV on average (1%) and 0.08 at most, but on rutile TiO₂(110) the thickness moved it by up to 0.3 eV (12%).", "doubts": ["Some of these results are doubtful; see the notes after them."], "adsorption_energy_eV": {"r²SCAN+rVV10": -2.2, "rev-vdW-DF2": -1.85, "RPBE-D3": -1.67, "HSE06-D3": -2.06, "ωB97M-V": -2.13}, "agreement": "The 5 functionals agree on the sign. They span 0.53 eV, or 24% of r²SCAN+rVV10's value.", "lower_product_from_another_start": {"about": "So in r²SCAN+rVV10 the whole adsorbate is at best metastable. The barrier to this wasn't calculated and may be high, and other products may lie lower.", "binding": "It is split into F4W (bonded to the surface's Al and O) and 2 × F (bonded to the surface's Al). Within the adsorbate 2 W–F bonds opened. Within the slab 1 Al–O bond opened.", "energy_from_the_same_zero_eV": {"r²SCAN+rVV10": -3.83, "rev-vdW-DF2": -3.44, "RPBE-D3": -3.21, "HSE06-D3": -3.69, "ωB97M-V": -3.76}}, "in_r²SCAN+rVV10": {"geometry": {"about": "A bond here is a distance within 0.4 Å of the sum of two covalent radii, or 0.3 Å with H.", "binding": "Its W is bonded to 1 O of the surface; 2 of its F are each bonded to 1 Al of the surface. Within the slab 1 Al–O bond opened.", "bonds_to_the_surface": {"adsorbate W (which had bonds to 6 F) to surface O (which had bonds to 3 Al)": {"ang": [1.86], "bond_index_ICOBI": [1.06]}, "adsorbate F (which had bonds to 1 W) to surface Al (which had bonds to 3 O)": {"ang": [1.75, 1.8], "bond_index_ICOBI": [0.46, 0.4]}}, "height_of_its_lowest_F_over_the_outermost_Al_and_O_ang": 2.02, "its_most_changed_bonds_free_and_adsorbed_ang": {"W–F": [[1.838, 2.218], [1.838, 2.092], [1.838, 1.862], [1.838, 1.854]]}, "largest_move_in_the_slab_but_for_H_ang": {"O": 0.78}, "shortest_distance_to_its_periodic_images_ang": 8.78}, "parts_of_the_energy_eV": {"straining_the_slab": 3.21, "straining_the_adsorbate": 4.55, "joining_the_two_in_those_shapes": -9.96}, "rVV10's_term_within_the_whole_eV": -0.38, "bader_charges_e": {"net_on_the_adsorbate's_atoms": -0.55, "at_its_closest_bonds_before_and_after": {"adsorbate W (which had bonds to 6 F)": [3.51, 3.39], "surface O (which had bonds to 3 Al)": [-1.71, -1.3], "adsorbate F (which had bonds to 1 W)": [-0.58, -0.81], "surface Al (which had bonds to 3 O)": [2.55, 2.59]}}, "dipole_of_the_free_adsorbate_debye": 0.0, "shift_of_the_vacuum_level_on_adsorption_eV": 0.65, "other_relaxed_structures": [{"binding": "Its W is bonded to 1 O of the surface; 2 of its F are each bonded to 1 Al of the surface. Within the slab 2 Al–O bonds opened.", "closest_bonds": ["adsorbate W (which had bonds to 6 F) to surface O (which had bonds to 3 Al), 1.85 Å", "adsorbate F (which had bonds to 1 W) to surface Al (which had bonds to 3 O), 1.75 Å"], "energy_from_the_same_zero_eV": -2.16}], "structure": {"about": "In Å, from the slab's nearest atom, with z along the outward normal.", "cell_ang": [[12.576, 0.0, 0.0], [-6.288, 10.891, 0.0], [0.0, 0.0, 28.0]], "adsorbate": ["W 2.34 -0.27 1.79", "F 1.83 -2.03 2.09", "F 3.89 0.70 2.06", "F 1.98 -0.18 3.60", "F 0.12 -0.30 1.72", "F 4.01 -1.48 1.40", "F 1.68 1.47 1.79"], "nearest_atoms_of_the_slab": ["Al 0.00 0.00 0.00", "Al 4.66 -1.64 -0.27", "O 1.85 -0.39 0.00", "O 3.39 -2.65 -0.86", "O 4.42 0.00 -0.77", "O 2.56 1.99 -0.74", "O -1.04 -1.11 -0.75", "O -0.06 1.55 -0.70", "O 6.23 -2.21 -0.70", "O 0.90 -3.02 -0.76", "Al 3.84 3.06 -0.51", "Al 2.97 0.49 -1.63", "O 5.39 2.45 -0.71", "O 0.90 4.00 -0.70", "Al 1.11 2.50 -1.82", "Al 1.13 -4.69 -0.54", "O -2.68 0.88 -0.69", "Al 2.05 -2.29 -2.08"]}}, "orbital_levels_from_the_vacuum_eV": {"about": "A thin slab's edges differ from a thick crystal's, and may be those of either face. An empty level within 1.2 eV of the vacuum is left out.", "r²SCAN+rVV10": {"clean_slab_over_the_whole_zone": {"highest_filled": -6.63, "lowest_empty": -1.29}, "free_adsorbate": {"highest_filled": -11.17, "lowest_empty": -5.23}, "with_the_adsorbate_on_the_mesh": {"highest_filled": -7.19, "lowest_empty": -4.98, "shares_of_those_on_the_adsorbate": [0.01, 0.86]}}, "HSE06": {"clean_slab_over_the_whole_zone": {"highest_filled": -7.37}, "free_adsorbate": {"highest_filled": -12.37, "lowest_empty": -4.98}, "with_the_adsorbate_on_the_mesh": {"highest_filled": -8.01, "lowest_empty": -4.66, "shares_of_those_on_the_adsorbate": [0.0, 0.86]}}}, "notes_on_the_results": {"doubts": ["It counts as whole, but has 1 W–F bond stretched by over 18%, and so has gone part of the way to a reaction."]}, "runs_below": "They are those on the slab with its adsorbate, and any that ran out of memory. The references' had like inputs, and are left out with their warnings. The first steps were stopped after six on purpose, which the DFT code can call a failure.", "run_times": ["relaxations with a learned potential, and not DFT (147 atoms): 31 s on one shared H100.", "search for poses with the learned potential PET-MAD-S 1.6.0 and D3 (147 atoms): 1,632 s on 16 vCPUs (AMD EPYC).", "r²SCAN+rVV10 first steps from several poses in the DFT code, 3 runs (147 atoms): 158 to 366 s each on 8 vCPUs (AMD EPYC).", "r²SCAN+rVV10 relaxation (147 atoms): 130 s on 8 vCPUs (AMD EPYC).", "r²SCAN+rVV10 single point, 3 runs (147 atoms): 189 to 274 s each on 8 vCPUs (AMD EPYC).", "rev-vdW-DF2 and RPBE single points, 2 runs (147 atoms): 51 to 57 s each on 8 vCPUs (AMD EPYC).", "HSE06 single point, 2 runs (147 atoms): 19 to 23 s each on one H200.", "ωB97M-V single point, 2 runs (147 atoms): 17 to 20 s each on one H200."]}